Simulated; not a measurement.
{"formula": "YAlCO", "space_group": "P6_3mc", "property": "refractive index and optical absorption", "method": {"name": "r²SCAN by independent particles, moved to HSE06's gap, without excitons, local fields, phonons or spin–orbit coupling", "program": "dft", "known_error": "In our tests on 54 crystals with direct gaps over 1.2 eV, it missed the refractive index measured below the gap by 3% on average, while Abbe numbers were about a quarter too high, and absorption near the edge was often only half the measured."}, "notes": ["The onsets share the error of HSE06's gap. In our tests on 150 semiconductors to which it gave 1 to 4 eV, HSE06 missed the measured gap by 0.3 eV on average, and was up to about 1 eV too narrow in ionic ones.", "Coordinates of k are in the reciprocal axes of the conventional cell.", "The remaining notes are on the crystal's structure and ground state.", "The gap in r²SCAN is typically 20 to 30% too narrow, by our tests."], "caution": "Some of these results are doubtful; see the notes after them.", "values": {"refractive_index_at_long_wavelengths": 2.51, "electronic_permittivity": 6.3, "refractive_index_at_589_nm": 2.68, "refractive_index_at_589_nm_by_polarisation": {"across c": 2.78, "along c": 2.49}, "birefringence_at_long_wavelengths": 0.209, "birefringence_at_589_nm": 0.283, "abbe_number": null, "onset_of_direct_absorption_at_1_per_μm_eV": 3.13, "onset_above_band_gap_eV": 0.92, "onset_of_direct_absorption_at_10_per_μm_eV": 3.49, "direct_absorption_at_589_nm_per_μm": 0, "efficiency_of_an_ideal_solar_cell_0.5_μm_thick_by_direct_absorption_percent": 2.0}, "structure": {"cell": {"a": 3.44, "c": 10.445}, "sites": [["Y", "2b", "1/3", "2/3", 0], ["Al", "2a", 0, 0, 0.2208], ["C", "2b", "1/3", "2/3", 0.65], ["O", "2a", 0, 0, 0.3929]], "relaxed_in": "r²SCAN", "starting_structure": "a calculated one, made by putting other elements into a structure from the Materials Project or the Crystallography Open Database and relaxing it with the learned potential PET-OMat"}, "ground_state": {"method": "r²SCAN", "program": "dft", "energy_above_hull_meV_per_atom": 23, "magnetic_order": "none"}, "notes_on_the_results": {"notes": ["Every transition is moved up by 0.62 eV, which makes the least direct gap 3.11 eV, as in HSE06. The band gap in HSE06 is 2.20 eV, and without phonons nothing is absorbed between the two.", "The transition across r²SCAN's least direct gap, at a point near k = (0.46, 0, 0), is weak: its Kane energy 2|p|²/m is 0.32 eV, as a mean over polarisations (0.01 across c and 0.94 along c). The first transition at that point whose mean Kane energy is 1 eV or more lies 0.43 eV higher.", "Some polarisation reaches 1 per μm at 3.11 eV, and at 3.36 eV all of them do, a spread of 0.24 eV. By axis, it is first reached at 3.36 eV across c and 3.11 eV along c.", "Up to 10 eV, the mean ε₂, smoothed, has peaks of 8.8 at 3.8 eV, 6.0 at 6.6 eV and 8.1 at 8.6 eV.", "The mean index rises by 0.1625 from 656 to 486 nm, for an Abbe number of 10.4, which doesn't count, since with phonons the crystal would absorb some of that light across its indirect gap.", "Sunlight (AM1.5G) offers 10.6 mA/cm² above the band gap of 2.20 eV, of which a film 500 nm thick on a mirror, with no reflection at its front, absorbs 1.2 by direct transitions. With only the radiative loss of a perfect absorber with that gap, a film's efficiency would be 2.0%. With so indirect a gap a real film also absorbs with a phonon's help, as silicon does, and could be far more efficient."]}, "run_times": {"this_property": ["HSE06 single point with band energies (8 atoms, 147 k-points, bands at 4 k-points): 10 s on 16 vCPUs (AMD EPYC).", "r²SCAN single point with independent-particle optics, 2 runs (8 atoms, 192 k-points): 7 s (1 k-point for the optics, 22 empty bands) and 2.1 min (34 empty bands) on 4 vCPUs (AMD EPYC).", "Together these used 11 vCPU-minutes."]}}